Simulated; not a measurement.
{"formula": "CaZnOS", "space_group": "Cmc2_1", "property": "lattice thermal conductivity", "of": {"temperature_K": 600}, "method": {"name": "the phonons' Boltzmann equation with three-phonon, four-phonon and isotope scattering, and wave-like tunnelling between branches, on forces from r²SCAN", "program": "The DFT code, phono3py 4.13 and FourPhonon 1.3, with our own scripts for the force constants", "known_error": "In our test of r²SCAN near 300 K on 44 crystals that are bonded in three dimensions, it lay typically 13% above single crystals' measured values and 50% above polycrystals', and one in ten was off by a factor of 2."}, "notes": ["The crystal is taken as perfectly ordered, and any mixing of its elements on one kind of site, as in a solid solution, would usually lower the conductivity, and greatly if their masses differ widely.", "The conductivity is a mean over directions, for the perfect lattice as it is at 0 K, whether or not that survives to this temperature.", "The force constants were fitted to the forces in 178 randomly displaced supercells, with Born charges found by perturbation theory with r²SCAN.", "The strongest bonds set the cubic forces' share, which says little of a loosely held atom.", "The carriers' medians are weighted by the heat that each mode carries, and that of the free path needn't be the product of the other two. These medians follow whichever modes still carry the heat, so more scattering can raise them.", "Branches are counted from the lowest at each wavevector.", "The phonons' mesh has 1,350 wavevectors, and a listed mode's share of the heat is that of all its equivalent wavevectors together. The modes nearest Γ also stand for the longer waves that the mesh misses, so their shares, and those of the lowest frequencies, depend on the mesh.", "Tunnelling between branches is in the conductivity, and is left out of the shares of the heat and of the medians.", "Wavevectors q are in the reciprocal axes of the conventional cell. After ≡ comes the shortest equivalent one.", "The remaining notes are on the crystal's structure and ground state.", "The gap in r²SCAN is typically 20 to 30% too narrow, by our tests."], "values": {"conductivity_W_per_m_K": 3.3, "conductivity_by_axis_W_per_m_K": {"a": 3.8, "b": 3.0, "c": 3.1}, "isotopically_pure_conductivity_W_per_m_K": 3.3, "conductivity_in_100_nm_grains_W_per_m_K": 2.4, "conductivity_by_axis_within_one_100_nm_grain_W_per_m_K": {"a": 3.0, "b": 1.9, "c": 2.3}, "frequency_below_which_heat_is_carried_in_100_nm_grains_cm-1": {"50%": 76, "90%": 199}, "percent_of_heat_by_the_lowest_three_branches_in_100_nm_grains": 67, "lattice_thermal_diffusivity_mm2_per_s": 1.5, "isochoric_heat_capacity_MJ_per_m3_K": 2.27, "heat_carriers": {"median_free_path_nm": 17, "median_speed_km_per_s": 2.8, "median_lifetime_ps": 6.0, "percent_of_heat_capacity_that_carries_half_the_heat": 0.9}, "frequency_below_which_heat_is_carried_cm-1": {"50%": 58, "90%": 175}, "percent_of_heat_by_frequency_cm-1": {"0 to 25": 19, "25 to 50": 24, "50 to 75": 19, "75 to 100": 15, "100 to 125": 6, "125 to 150": 4, "150 to 175": 3, "175 to 200": 3, "200 to 225": 1, "225 to 250": 1, "over 250": 5}, "percent_of_heat_by_branch": {"1": 36, "2": 23, "3": 17, "4": 4, "5": 4, "6": 2, "7 to 24": 14}, "modes_that_carry_the_most_heat": [{"branch": 1, "at": "q = (0, 1/5, 0)", "equivalent_wavevectors": 2, "frequency_cm-1": 17, "speed_km_per_s": 3.2, "lifetime_ps": 180, "percent_of_heat": 4.1}, {"branch": 2, "at": "q = (0, 0, 1/9)", "equivalent_wavevectors": 2, "frequency_cm-1": 19, "speed_km_per_s": 2.9, "lifetime_ps": 130, "percent_of_heat": 3.4}, {"branch": 2, "at": "q = (1/15, 1/5, 0)", "equivalent_wavevectors": 4, "frequency_cm-1": 25, "speed_km_per_s": 3.0, "lifetime_ps": 76, "percent_of_heat": 3.0}, {"branch": 1, "at": "q = (1/15, 1/5, 0)", "equivalent_wavevectors": 4, "frequency_cm-1": 23, "speed_km_per_s": 2.9, "lifetime_ps": 67, "percent_of_heat": 2.5}, {"branch": 1, "at": "q = (1/15, 1/5, 1/9)", "equivalent_wavevectors": 8, "frequency_cm-1": 30, "speed_km_per_s": 3.0, "lifetime_ps": 34, "percent_of_heat": 2.4}, {"branch": 1, "at": "q = (1/15, 0, 0)", "equivalent_wavevectors": 2, "frequency_cm-1": 17, "speed_km_per_s": 2.9, "lifetime_ps": 98, "percent_of_heat": 2.2}, {"branch": 1, "at": "q = (0, 0, 1/9)", "equivalent_wavevectors": 2, "frequency_cm-1": 18, "speed_km_per_s": 2.8, "lifetime_ps": 83, "percent_of_heat": 1.9}, {"branch": 3, "at": "q = (0, 1/5, 0)", "equivalent_wavevectors": 2, "frequency_cm-1": 29, "speed_km_per_s": 5.7, "lifetime_ps": 28, "percent_of_heat": 1.9}], "heat_capacity_weighted_anharmonic_linewidth_percent_of_frequency": 3.6, "cubic_forces_at_classical_thermal_displacements_percent_of_harmonic": 30, "four_phonon_percent_of_heat_carrying_phonons_scattering": 11, "tunnelling_percent_of_conductivity": 7}, "structure": {"cell": {"a": 3.75, "b": 13.137, "c": 5.711}, "sites": [["Ca", "4a", 0, 0.1581, 0], ["Zn", "4a", 0, 0.4357, 0.0911], ["O", "4a", 0, 0.4348, 0.4376], ["S", "4a", 0, 0.1671, 0.495]], "relaxed_in": "r²SCAN", "starting_structure": "a calculated one from the Open Quantum Materials Database"}, "ground_state": {"method": "r²SCAN", "program": "dft", "energy_above_hull_meV_per_atom": 24, "magnetic_order": "none"}, "notes_on_the_results": {"notes": ["The conductivity would be 12% higher without four-phonon scattering, and 1% lower in the relaxation-time approximation.", "Our own correction for the longest sound waves, which phono3py's mesh samples poorly, gives 11% of the conductivity.", "The grains' walls are taken to scatter every phonon. The conductivity in grains includes 0.24 W/(m K) of tunnelling, which was calculated again with the walls' scattering added to the modes' widths. The values by axis within one grain include tunnelling.", "Tunnelling isn't calculated again for the mean values without four-phonon scattering and with one isotope of each element, but is held at 0.24 W/(m K).", "By the fitted force constants, the lowest optical mode at Γ is 81 cm⁻¹, moving the atoms mostly along b, with 42% of its kinetic energy on Zn, 31% on Ca and 21% on S; and the lowest mode of the waves that double the cell, at the zone-boundary point q = (1, 0, 0) ≡ (0, 1, 0), is 68 cm⁻¹, moving the atoms mostly along c, with 62% of its kinetic energy on Zn, 14% on Ca, 12% on O and 11% on S. A mode can be low because its atoms are heavy, so these shares needn't show which atom is held most loosely.", "A separate calculation of its harmonic spectrum, by frozen waves, found no imaginary mode at its own wavevectors.", "The remaining notes are on the crystal's structure and ground state.", "Another structure of this formula, one from the Materials Project in space group P6_3mc, lies 19 meV per atom below the crystal."]}, "run_times": {"this_property": ["Drawing of randomly displaced supercells: 2 s on 4 vCPUs (AMD EPYC).", "r²SCAN single point, 178 runs: from 7 s (24 atoms, 2×2×2 k-mesh) to 27 s (40 atoms, 2×2×2 k-mesh) on 4 vCPUs, summing to 46 min.", "r²SCAN single point, 4 runs (40 atoms): from 9 s (12 k-points) to 11 s (10 k-points) on 16 vCPUs, summing to 39 s.", "r²SCAN DFPT permittivity and Born charges with their ground state (8 atoms, 72 k-points, further k-points of its own for the field's response): 43 s on 4 vCPUs (AMD EPYC).", "phono3py and FourPhonon, phonon Boltzmann transport with three-phonon scattering and randomly sampled four-phonon processes, after a fit of force constants to given forces (8 atoms, 1,350 three-phonon q-points): 4.3 min on 16 vCPUs (AMD EPYC).", "Together these used 4.5 vCPU-hours."]}}